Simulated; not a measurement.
{"formula": "Rb3PaPu3Se8", "space_group": "R-3m", "property": "magnetic ground state among collinear orders", "method": {"name": "r²SCAN+rVV10", "program": "dft", "known_error": "On compounds of Ce, Yb and the actinides in our tests, it told rightly whether a magnet has a net moment or is an antiferromagnet in 29 of 41, and gave moments to 30 of 43 that have no magnetic order."}, "notes": ["The moments are spins alone, and a site's is that within a sphere whose radius is about 0.4 of its atom's shortest bond.", "A label such as Se1 counts that element's sites, in the structure's order.", "The values with spin–orbit coupling rest on a further run, with no atom moved and the spins started along c. All the others leave it out. A small change in an actinide's spin doesn't show that the coupling matters little.", "Few compounds of Pa have been made, so a missing competing phase is likelier than usual.", "A partly filled 5f shell has several states in r²SCAN, and a calculation can end in one that is up to 0.1 eV per atom above the lowest, with another gap and another ranking of the magnetic orders.", "The moments on protactinium and plutonium are the spins alone, without the orbital moment, which opposes the spin and is usually as large or larger. The real moments on protactinium and plutonium, and their order, may be quite different, or they may vanish. With five 5f electrons plutonium's real moment is about 1 μB at most, and with six it is zero, so a larger spin here doesn't mean a larger real moment.", "r²SCAN puts the filled 5f levels of protactinium and plutonium too high and the empty ones too low, so the real gap may be much wider than r²SCAN's."], "caution": "Some of these results are doubtful; see the notes after them.", "values": {"magnetic_order": "ferromagnetic", "kind_of_order_is_decided_in_this_method": false, "net_moment_μB_per_formula_unit": 16.0, "magnetisation_T": 0.37, "site_moments_μB": {"Pa": 0.92, "Pu": 4.85, "Se1": -0.08, "Se2": -0.06}, "with_spin_orbit": {"sizes_of_spin_moments_μB": {"Pa": 0.84, "Pu": 4.67}, "net_spin_moment_μB_per_formula_unit": 15.5}, "without_it_on_the_same_k_points": {"sizes_of_spin_moments_μB": {"Pa": 0.92, "Pu": 4.85}, "net_spin_moment_μB_per_formula_unit": 16.0}, "list_of_orders": [{"order": "parallel spins", "energy_meV_per_magnetic_atom": 0}, {"order": "spins opposed in none of the Pa–Pu pairs at 4.27 Å and all at 8.33 Å", "energy_meV_per_magnetic_atom": 0.0}, {"order": "spins opposed in 1/3 of the Pa–Pu pairs at 4.27 Å and 1/6 at 8.33 Å", "energy_meV_per_magnetic_atom": 11.0}, {"order": "spins opposed in 1/3 of the Pa–Pu pairs at 4.27 Å and 1/3 at 8.33 Å", "energy_meV_per_magnetic_atom": 11.1}]}, "structure": {"cell": {"a": 8.549, "c": 23.882}, "sites": [["Rb", "9d", 0.5, 0, 0.5], ["Pa", "3a", 0, 0, 0], ["Pu", "9e", 0.5, 0, 0], ["Se", "6c", 0, 0, 0.2675], ["Se", "18h", 0.1627, 0.8373, 0.0651]], "relaxed_in": "r²SCAN+rVV10", "starting_structure": "a calculated one from the Alexandria database"}, "ground_state": {"method": "r²SCAN+rVV10", "program": "dft", "energy_above_hull_meV_per_atom": 3}, "notes_on_the_results": {"notes": ["By their coarse meshes of k-points, the list's energies can be several meV off.", "The magnetic order is undecided, since the lowest states are too close to rank with confidence. One of them has opposed spins and no net moment, and the values are for another.", "This is the lowest state found from 12 collinear starts. The list's distances and energies, per Pa or Pu atom, are from rougher runs with fewer k-points, on the structure relaxed from parallel spins. With the full k-points, and relaxed only where that promised a gain, the best other state lies within 0.1 meV per Pa or Pu atom of it. The list leaves out further states, from +14.4 up."]}}